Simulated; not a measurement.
{"formula": "Ta3Nb4W4", "space_group": "C2/m", "property": "optical response and colour of a metal", "method": {"name": "r²SCAN", "program": "dft", "known_error": "In our tests on 21 metals, its reflectance near 633 nm missed the measured one by 4 percentage points in the median, but by 19 to 28 in copper, TiN and AuAl₂, and in an earlier test by 38 in VN."}, "notes": ["The spectrum is that of independent particles, without local fields or spin–orbit coupling. The free electrons' damping isn't calculated, but taken as 0.1 eV. The transitions between bands are smeared by 0.1 eV, and their lifetimes, which would smooth peaks and dips, are left out.", "A reflectance is a flat surface's at normal incidence, and the colour is that of its mirror reflection in daylight. They and ε are means over polarisations. The film is free-standing and has that mean ε, and the sunlight is AM1.5G. The sphere is far smaller than the wavelength, and a value for a range is a mean over photon energy.", "The lowest plasmon is taken as the first energy at which ε₁ rises through zero with an ε₂ under 2, or under 5 if that zero is sharp. The strongest peak of energy loss can lie far higher. Over 8 eV ε₁ often grazes zero, so the plasmon can be many eV wide, and another zero could have counted. Its energy hasn't been tested against measurement."], "values": {"unscreened_plasma_energy_of_free_electrons_eV": 6.19, "least_unscreened_plasma_energy_over_polarisations_eV": 6.08, "polarisation_of_plasmon_and_onset": "none, as they are those of the mean ε", "lowest_plasmon_eV": 14.58, "interband_onset_eV": null, "reflectance_percent": {"450 nm": 53, "550 nm": 55, "633 nm": 57, "650 nm": 57}, "permittivity_at_633_nm": {"ε1": -2.2, "ε2": 22}, "interband_ε2": {"0.5 eV": 82, "0.75 eV": 33, "1 eV": 21, "1.25 eV": 18, "1.5 eV": 19, "2 eV": 21, "3 eV": 20, "5 eV": 21}, "plasmonic_quality_−ε1/ε2_at_633_nm": 0.1, "colour_CIELAB": {"L*": 79, "a*": 1, "b*": 2, "C*": 2}, "sunlight_absorbed_by_an_opaque_piece_percent": 33, "daylight_through_a_10_nm_film_percent": 21, "width_of_hyperbolic_range_eV": 0.0, "absorption_of_a_small_sphere_in_water_um2_per_um3": {"400 to 700 nm": 13, "700 to 1350 nm": 4.8}, "mean_interband_ε2_from_800_to_2500_nm": 28}, "structure": {"cell": {"a": 29.063, "b": 4.589, "c": 2.824, "beta": 93.42}, "sites": [["Ta", "2a", 0, 0, 0], ["Ta", "4i", 0.3624, 0, 0.9144], ["Nb", "4i", 0.1831, 0, 0.4614], ["Nb", "4i", 0.4534, 0, 0.622], ["W", "4i", 0.0919, 0, 0.7193], ["W", "4i", 0.272, 0, 0.1826]], "relaxed_in": "r²SCAN", "starting_structure": "a calculated one from the Alexandria database"}, "ground_state": {"method": "r²SCAN", "program": "dft", "energy_above_hull_meV_per_atom": 36, "magnetic_order": "none"}, "notes_on_the_results": {"notes": ["The free electrons' plasma energy is 6.19 eV (6.4 at 16° from c, 6.1 at 13° from a and 6.1 along b). The mean ε₁ first rises through zero at 2.44 eV, but with an ε₂ of 20 that is too damped to count as a plasmon. The lowest zero that is sharp, or has little loss, is the plasmon at 14.58 eV.", "Up to 8 eV, the mean ε₂ of the transitions between bands has a local peak of 22 at 5.3 eV. It is already over 1 at 0.3 eV, the lowest energy that is looked at, so no onset is given. A clear window, in which it stays under 1 just above the plasmon, is looked for only where the plasmon lies under 5 eV.", "At 633 nm, depending on the polarisation, the reflectance runs from 56 to 58%, a contrast of 2 points.", "The absorption of a small sphere of it in water has no strong, clear peak between 0.5 and 5 eV. The sphere's plasmon needs ε₁ near −3.5 and a small ε₂.", "From 2.24 eV to 3.10 eV, ε₁ is negative for one polarisation and positive for another, and that is the widest of several such stretches. But to count as hyperbolic it has to be larger in size than ε₂ in both, and no such range is 0.05 eV wide. Within that stretch it comes nearest at 2.45 eV, where ε is −0.79 + 21i along a and 0.71 + 20i along c."]}, "run_times": {"this_property": ["r²SCAN single point with independent-particle optics (11 atoms, 320 k-points, 160-point k-mesh for the optics, 187 bands, k·p interpolation between the k-points): 80 s on 16 vCPUs (AMD EPYC)."]}}